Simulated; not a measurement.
{"subject": "A step of wet etching: the Si–H bond of Si(SiH₃)₃–H, attacked in water by water, with 3 further water molecules", "context": "The cluster is a free molecule that stands for one site of silicon, with no lattice to hold it. The etchant is met in rinses and every aqueous bath. Clusters and etchants are crossed systematically, so this needn't be a workable etch, and one step's rate isn't a film's etch rate.", "cluster_smiles": "[SiH3][Si:1]([SiH3])([SiH3])[H:2]", "etchant_smiles": "[OH2:3]", "numbered_atoms": "1 is the centre, 2 leaves it, and 3 or an atom like it attacks. Protons on N, O, S and halogens are free to move, so the names are of the starting forms.", "total_charge": 0, "method": {"search": "A learned potential (OrbMol-v2), with a correction for the solvent that we fitted to DFT, searched at random for the complexes, intermediates and saddles, with protons passing directly or by way of the other molecules. It kept only paths on which the named etchant breaks the named bond, though a water may bind the centre too, and which leave the cluster's other bonds whole. So an attack by another of the molecules, on another bond or on a capping group may be faster. Most of that search ran on a quicker network that we taught to copy the potential, which then refined the lowest. All structures are closed shells, so no path by way of radicals, or of the solid's own electrons and holes, was searched.", "structures_and_vibrations": "B3LYP-D4 in PySCF, in a C-PCM continuum of water with SMD's radii (but at least 2 Å for metals), then converged the lowest candidates, followed each saddle downhill to both its ends by relaxations in short steps, and gave the vibrations, by differences of its forces. Its basis is def2-SVP on H to F, and def2-TZVP on heavier atoms without the main groups' f functions, with diffuse functions on N, chalcogens and halogens. Every structure, vibration and energy here is from DFT or beyond. ", "energies": "Final energies are single points by PySCF, in the def2-TZVPD basis with density fitting, in SMD's continuum of water at 25 °C, with SMD18's radii for Br and I and at least 2 Å for each metal. Elements past Kr have def2's scalar-relativistic core potentials, and there is no other relativity, no spin–orbit coupling and no counterpoise correction. The second continuum is C-PCM, with 1.2 times the van der Waals radii (1.32 Å for H, and at least 2.4 Å for metals) and no surface tensions. The values in a vacuum are on the same structures. There most ions with two or more negative charges don't bind their last electrons, which only the basis holds in. CCSD(T) is a composite estimate of its basis limit in a vacuum, with ωB97M-V's solvation energy added: Hartree–Fock in quadruple zeta, MP2's correlation extrapolated from triple and quadruple zeta (both by PySCF), and Psi4's DLPNO-CCSD(T) less its local MP2 in triple zeta, with its normal cut-offs, but for a tight one on pairs and looser ones on triples. The bases are jun-cc-pV(n+d)Z for H, B to F and Al to Cl, cc-pwCVnZ for the d block, and aug-cc-pwCVnZ less its highest diffuse shell for the heavier p block, with core potentials from Cu on. The d block's outer cores and the heavier p block's d shells are correlated, and other cores are frozen. On 14 small reactions of ours, the local approximation was 0.014 eV (0.6% of their mean size) from canonical CCSD(T) on average, and at most 0.04 eV (3%), and bound every complex a little too weakly.", "charges_and_bond_orders": "Charges, Wiberg's bond orders (both in intrinsic atomic orbitals) and frontier levels are ωB97M-V's in SMD. Atoms are numbered by their lines in that point's own structure, and angles are in degrees.", "free_energies": "A free energy adds to each method's energy the zero-point and thermal terms of a rigid rotor and harmonic oscillator, with Grimme's free-rotor entropy for soft modes, at 1 mol/L. Each state is the lowest arrangement that was found for it, with no symmetry number or entropy of conformers, so values are for one bond. Changes of conformer and of hydrogen bonds, the moves of protons away from an intermediate's centre or within the reactants' and products' complexes, and a metal's uptake of water are all taken to be fast.", "barriers_and_rates": "The barrier is the largest rise in free energy along the path, from the separate reactants, their complex, or any intermediate that is reached before that rise's top. B3LYP-D4, with estimated thermal terms, judges which minima off the path are so reached. But where such a minimum seemed deep enough to raise the barrier, and its way in lay within about 30 kJ/mol of that top, ωB97M-V at 25 °C settles it for all methods. Every method's barrier is along the path that is lowest by ωB97M-V, which needn't be its own lowest. Rates are Eyring's, with no tunnelling or recrossing. The continuum is that of pure water at 25 °C at every temperature, which is a rough stand-in for a hot or concentrated bath, and its own entropy is counted in the energy. Bringing molecules together costs a gas's entropy here, so a barrier from the separate reactants probably grows too fast with temperature, by roughly 15 kJ/mol in 100 K, and these rates give no reliable activation energy."}, "known_errors": "These calculations missed their check against measurements, in every method. On 31 measured rates of molecules in water, ωB97M-V's barriers are 13 kJ/mol (17%) off on average, which is over a hundredfold in rate. It orders 49 of 53 clearly different pairs of molecules' rates rightly, but its differences are about as far off as the measured ones are large. Against 19 etch rates of Si, Ge and their compounds, each taken as one site's barrier, it's 27 kJ/mol (30%) off, and orders only 16 of 21 clear pairs rightly, so it doesn't predict selectivities. Its 22 activation energies are 30 kJ/mol (51%) too low on average. No molecule tested an oxidation, fluoride's attack on Si, or any bond of Si or Ge but Si–O, and nothing tested HfO₂, ZrO₂, a low-k film or any III–V compound but AlN. For Si–Si and Si–H bonds, ωB97M-V's barriers are 4 kJ/mol (5%) off on average against five etch rates of silicon, in baths with no oxidant. In our own tests, three new searches in place of the one, with an earlier and less thorough way of following them up, moved 102 barriers by 4 kJ/mol (6%) on average, 13 of them by over 10, and by at most 26. Converging and vibrating the structures again in a triple-zeta basis on every atom moved 21 smaller cases' barriers by 1.2 kJ/mol (1.4%) on average, and by at most 4. The forces leave out the grid's response. Adding it, on a finer grid, moved 34 structures' free energies by 0.3 kJ/mol on average (0.4% of a typical barrier), and by at most 3.", "separate_reactants": {"about": "The zero of every level is the cluster alone at 1 mol/L, and the etchant together with its waters at 13.8 mol/L, which is pure water's 55.3 shared among such clusters, each in the continuum.", "cluster": {"centre": "Si2", "centre's_charge": -0.0, "centre's_neighbours": [{"atoms": "Si2–H8", "group": "H, which leaves", "length_ang": 1.491, "bond_order": 0.96, "charge": -0.09}, {"atoms": "Si2–Si1", "group": "SiH₃", "length_ang": 2.346, "bond_order": 1.0, "charge": 0.41, "angle_from_the_leaving_atom": 109}, {"atoms": "Si2–Si3", "group": "SiH₃", "length_ang": 2.346, "bond_order": 1.0, "charge": 0.41, "angle_from_the_leaving_atom": 109}, {"atoms": "Si2–Si4", "group": "SiH₃", "length_ang": 2.346, "bond_order": 1.0, "charge": 0.41, "angle_from_the_leaving_atom": 109}], "highest_filled_eV": -9.767, "lowest_empty_eV": 1.078}, "etchant_with_its_waters": {"molecules": "4 H₂O", "highest_filled_eV": -11.552}}, "mechanism": "associative: the centre takes a new group, and the bond breaks afterwards", "lowest_path_found": [{"point": "the reactants' complex", "molecules": "Si₄H₁₀ + 4 H₂O", "free_energy_at_25_C_kJ_per_mol": {"ωB97M-V": 22.3, "PBE0-D3(BJ)": 21.8, "r²SCAN-D4": 22.1, "LC-ωPBE-D3(BJ)": 21.1, "CCSD(T)": 24.3, "ωB97M-V in C-PCM": 28.5}, "energy_without_thermal_terms_by_ωB97M-V_kJ_per_mol": -18.7, "centre": "Si2", "centre's_charge": -0.0, "centre's_neighbours": [{"atoms": "Si2–H5", "group": "H, which leaves", "length_ang": 1.486, "bond_order": 0.96, "charge": -0.09}, {"atoms": "Si2–Si1", "group": "SiH₃", "length_ang": 2.346, "bond_order": 1.0, "charge": 0.41, "angle_from_the_leaving_atom": 110}, {"atoms": "Si2–Si3", "group": "SiH₃", "length_ang": 2.346, "bond_order": 1.0, "charge": 0.42, "angle_from_the_leaving_atom": 109}, {"atoms": "Si2–Si4", "group": "SiH₃", "length_ang": 2.346, "bond_order": 1.0, "charge": 0.4, "angle_from_the_leaving_atom": 109}]}, {"point": "saddle 1", "what": "Between the two ends of its descents, Si2–O7 forms, H20 moves from O8 to O6 and H24 moves from O7 to O8.", "unstable_mode_per_cm": "323i", "that_mode_mostly_changes": ["O8–H20", "O6–H20"], "free_energy_at_25_C_kJ_per_mol": {"ωB97M-V": 123.5, "PBE0-D3(BJ)": 114.2, "r²SCAN-D4": 108.3, "LC-ωPBE-D3(BJ)": 126.4, "CCSD(T)": 140.5, "ωB97M-V in C-PCM": 130.8}, "energy_without_thermal_terms_by_ωB97M-V_kJ_per_mol": 81.8, "note": "By ωB97M-V, with the thermal terms, it lies under a neighbouring minimum, and so is no barrier from that side.", "centre": "Si2", "centre's_charge": 0.34, "centre's_neighbours": [{"atoms": "Si2–H5", "group": "H, which leaves", "length_ang": 1.495, "bond_order": 0.89, "charge": -0.16}, {"atoms": "Si2–Si1", "group": "SiH₃", "length_ang": 2.516, "bond_order": 0.75, "charge": 0.15, "angle_from_the_leaving_atom": 87}, {"atoms": "Si2–Si3", "group": "SiH₃", "length_ang": 2.344, "bond_order": 0.96, "charge": 0.34, "angle_from_the_leaving_atom": 122}, {"atoms": "Si2–Si4", "group": "SiH₃", "length_ang": 2.344, "bond_order": 0.96, "charge": 0.34, "angle_from_the_leaving_atom": 121}, {"atoms": "Si2–O7", "group": "OH", "length_ang": 1.92, "bond_order": 0.34, "charge": -0.86, "hydrogen_bonds_accepted": 2, "angle_from_the_leaving_atom": 85}], "other_changing_bonds": [{"atoms": "O6–H20", "length_ang": 1.14, "bond_order": 0.49}, {"atoms": "O7–H24", "length_ang": 1.552, "bond_order": 0.19}, {"atoms": "O8–H20", "length_ang": 1.294, "bond_order": 0.35}, {"atoms": "O8–H24", "length_ang": 1.027, "bond_order": 0.66}]}, {"point": "intermediate 1", "what": "an adduct", "molecules": "Si₄H₁₁O⁻ + H₃O⁺ + 2 H₂O", "free_energy_at_25_C_kJ_per_mol": {"ωB97M-V": 125.9, "PBE0-D3(BJ)": 119.0, "r²SCAN-D4": 112.0, "LC-ωPBE-D3(BJ)": 127.4, "CCSD(T)": 143.2, "ωB97M-V in C-PCM": 133.8}, "energy_without_thermal_terms_by_ωB97M-V_kJ_per_mol": 79.5, "centre": "Si2", "centre's_charge": 0.24, "centre's_neighbours": [{"atoms": "Si2–H5", "group": "H, which leaves", "length_ang": 1.602, "bond_order": 0.7, "charge": -0.28}, {"atoms": "Si2–Si1", "group": "SiH₃", "length_ang": 2.343, "bond_order": 0.97, "charge": 0.37, "angle_from_the_leaving_atom": 86}, {"atoms": "Si2–Si3", "group": "SiH₃", "length_ang": 2.342, "bond_order": 0.97, "charge": 0.37, "angle_from_the_leaving_atom": 85}, {"atoms": "Si2–Si4", "group": "SiH₃", "length_ang": 2.343, "bond_order": 0.97, "charge": 0.37, "angle_from_the_leaving_atom": 86}, {"atoms": "Si2–O7", "group": "OH", "length_ang": 1.939, "bond_order": 0.32, "charge": -0.87, "hydrogen_bonds_accepted": 2, "angle_from_the_leaving_atom": 178}]}, {"point": "saddle 2", "what": "Between the two ends of its descents, Si2–H5 breaks, H21 moves from O7 to O8 and H23 moves from O8 to H5.", "unstable_mode_per_cm": "606i", "that_mode_mostly_changes": ["H5–H23", "Si2–H5", "O8–H23"], "free_energy_at_25_C_kJ_per_mol": {"ωB97M-V": 145.2, "PBE0-D3(BJ)": 131.3, "r²SCAN-D4": 123.5, "LC-ωPBE-D3(BJ)": 146.7, "CCSD(T)": 160.9, "ωB97M-V in C-PCM": 155.5}, "energy_without_thermal_terms_by_ωB97M-V_kJ_per_mol": 109.7, "centre": "Si2", "centre's_charge": 0.47, "centre's_neighbours": [{"atoms": "Si2–H5", "group": "H, which leaves", "length_ang": 1.749, "bond_order": 0.42, "charge": -0.31}, {"atoms": "Si2–Si1", "group": "SiH₃", "length_ang": 2.424, "bond_order": 0.8, "charge": 0.23, "angle_from_the_leaving_atom": 172}, {"atoms": "Si2–Si3", "group": "SiH₃", "length_ang": 2.349, "bond_order": 0.94, "charge": 0.35, "angle_from_the_leaving_atom": 83}, {"atoms": "Si2–Si4", "group": "SiH₃", "length_ang": 2.353, "bond_order": 0.94, "charge": 0.33, "angle_from_the_leaving_atom": 88}, {"atoms": "Si2–O6", "group": "OH", "length_ang": 1.727, "bond_order": 0.62, "charge": -0.88, "hydrogen_bonds_accepted": 1, "angle_from_the_leaving_atom": 84}], "other_changing_bonds": [{"atoms": "H5–H23", "length_ang": 1.175, "bond_order": 0.25}, {"atoms": "O7–H21", "length_ang": 1.45, "bond_order": 0.24}, {"atoms": "O8–H21", "length_ang": 1.058, "bond_order": 0.6}, {"atoms": "O8–H23", "length_ang": 1.095, "bond_order": 0.56}]}, {"point": "the products' complex", "molecules": "Si₄H₁₀O + H₂ + 3 H₂O", "free_energy_at_25_C_kJ_per_mol": {"ωB97M-V": -19.0, "PBE0-D3(BJ)": -14.8, "r²SCAN-D4": -23.1, "LC-ωPBE-D3(BJ)": -17.2, "CCSD(T)": -16.0, "ωB97M-V in C-PCM": -18.9}, "energy_without_thermal_terms_by_ωB97M-V_kJ_per_mol": -38.5, "centre": "Si2", "centre's_charge": 0.5, "centre's_neighbours": [{"atoms": "Si2–H5", "group": "H₂, which leaves", "length_ang": 4.978, "bond_order": 0, "charge": 0.01}, {"atoms": "Si2–Si1", "group": "SiH₃", "length_ang": 2.356, "bond_order": 0.95, "charge": 0.35}, {"atoms": "Si2–Si3", "group": "SiH₃", "length_ang": 2.348, "bond_order": 0.97, "charge": 0.39}, {"atoms": "Si2–Si4", "group": "SiH₃", "length_ang": 2.355, "bond_order": 0.96, "charge": 0.37}, {"atoms": "Si2–O6", "group": "OH", "length_ang": 1.678, "bond_order": 0.74, "charge": -0.89, "hydrogen_bonds_accepted": 1}], "imaginary_modes_counted_as_real_per_cm": ["72i"]}], "barrier": {"at_25_C_kJ_per_mol": {"ωB97M-V": 145.2, "PBE0-D3(BJ)": 131.3, "r²SCAN-D4": 123.5, "LC-ωPBE-D3(BJ)": 146.7, "CCSD(T)": 160.9, "ωB97M-V in C-PCM": 155.5}, "range_over_the_methods_kJ_per_mol": 37.4, "that_range_as_percent_of_ωB97M-V's_barrier": 26, "by_ωB97M-V_it_runs": "from the separate reactants to saddle 2", "its_parts_by_ωB97M-V_kJ_per_mol": {"energy_in_a_vacuum": 147.6, "the_continuum": -38.0, "zero_point_energy": -9.9, "thermal_enthalpy": -1.5, "minus_T_times_entropy": 46.9}, "the_same_rise_by_the_structures'_B3LYP-D4_kJ_per_mol": 155.7}, "rates": [{"celsius": 25, "barrier_by_ωB97M-V_kJ_per_mol": 145.2, "log10_of_the_rate_per_second_in_pure_water": {"ωB97M-V": -12.6, "PBE0-D3(BJ)": -10.2, "r²SCAN-D4": -8.8, "LC-ωPBE-D3(BJ)": -12.9, "CCSD(T)": -15.4, "ωB97M-V in C-PCM": -14.5}}, {"celsius": 80, "barrier_by_ωB97M-V_kJ_per_mol": 154.5, "log10_of_the_rate_per_second_in_pure_water": {"ωB97M-V": -10.0, "PBE0-D3(BJ)": -7.9, "r²SCAN-D4": -6.8, "LC-ωPBE-D3(BJ)": -10.2, "CCSD(T)": -12.3, "ωB97M-V in C-PCM": -11.5}}, {"celsius": 160, "barrier_by_ωB97M-V_kJ_per_mol": 168.0, "log10_of_the_rate_per_second_in_pure_water": {"ωB97M-V": -7.3, "PBE0-D3(BJ)": -5.6, "r²SCAN-D4": -4.7, "LC-ωPBE-D3(BJ)": -7.5, "CCSD(T)": -9.2, "ωB97M-V in C-PCM": -8.5}}], "another_path": {"mechanism": "direct: no adduct of the new group was found to lie on the path", "points": ["the reactants' complex", {"point": "saddle 3", "what": "Between the two ends of its descents, Si2–O9 forms, Si2–H5 breaks, H20 moves from O6 to H5, H22 moves from O7 to O8, H23 moves from O8 to O6 and H26 moves from O9 to O7.", "unstable_mode_per_cm": "187i", "that_mode_mostly_changes": ["O8–H23", "O6–H23", "H5–H20"], "free_energy_at_25_C_kJ_per_mol": {"ωB97M-V": 146.7, "PBE0-D3(BJ)": 140.3, "r²SCAN-D4": 132.9, "LC-ωPBE-D3(BJ)": 147.2, "CCSD(T)": 166.7, "ωB97M-V in C-PCM": 159.0}, "energy_without_thermal_terms_by_ωB97M-V_kJ_per_mol": 102.0, "centre": "Si2", "centre's_charge": 0.32, "centre's_neighbours": [{"atoms": "Si2–H5", "group": "H, which leaves", "length_ang": 1.688, "bond_order": 0.54, "charge": -0.32}, {"atoms": "Si2–Si1", "group": "SiH₃", "length_ang": 2.362, "bond_order": 0.94, "charge": 0.34, "angle_from_the_leaving_atom": 83}, {"atoms": "Si2–Si3", "group": "SiH₃", "length_ang": 2.343, "bond_order": 0.96, "charge": 0.37, "angle_from_the_leaving_atom": 85}, {"atoms": "Si2–Si4", "group": "SiH₃", "length_ang": 2.369, "bond_order": 0.93, "charge": 0.35, "angle_from_the_leaving_atom": 89}, {"atoms": "Si2–O9", "group": "OH", "length_ang": 1.825, "bond_order": 0.44, "charge": -0.94, "hydrogen_bonds_accepted": 1, "angle_from_the_leaving_atom": 170}], "other_changing_bonds": [{"atoms": "H5–H20", "length_ang": 1.378, "bond_order": 0.13}, {"atoms": "O6–H20", "length_ang": 1.032, "bond_order": 0.67}, {"atoms": "O6–H23", "length_ang": 1.128, "bond_order": 0.51}, {"atoms": "O7–H22", "length_ang": 1.686, "bond_order": 0.13}, {"atoms": "O8–H23", "length_ang": 1.317, "bond_order": 0.33}]}, "the products' complex"], "barrier_at_25_C_kJ_per_mol": {"ωB97M-V": 146.7, "PBE0-D3(BJ)": 140.3, "r²SCAN-D4": 132.9, "LC-ωPBE-D3(BJ)": 147.2, "CCSD(T)": 166.7, "ωB97M-V in C-PCM": 159.0}}, "net_reaction": {"about": "That bond's reaction with the neutral reagent, between separate molecules in the continuum with no explicit water, each at 1 mol/L but for water, which is pure. Against eight measured equilibria, ωB97M-V's net reactions are 28 kJ/mol (109%) too favourable for the four in which HF replaces a borate's OH, and 6 (47%) off on average for the rest.", "smiles": "O + [SiH3][SiH]([SiH3])[SiH3] >> O[Si]([SiH3])([SiH3])[SiH3] + [H][H]", "free_energy_at_25_C_kJ_per_mol": {"ωB97M-V": -34.3, "PBE0-D3(BJ)": -27.4, "r²SCAN-D4": -38.5, "LC-ωPBE-D3(BJ)": -30.3, "CCSD(T)": -31.4, "ωB97M-V in C-PCM": -41.6}, "energy_without_thermal_terms_by_ωB97M-V_kJ_per_mol": -20.8}, "other_saddles_or_held_points": {"about": "These are the structures' own B3LYP-D4 energies, with no thermal terms, above the reactants' complex. None is on the paths above.", "list": [{"between": ["the products' complex", "an intermediate with the bond broken and a new group on the centre"], "is_a_saddle": true, "energy_kJ_per_mol": 129.8, "changing_bonds_ang": ["H–H 1.39", "O–H 1.18", "O–H 1.24", "O–H 1.03"]}]}, "starts_in_the_search": 9172, "series": ["Si–H, with H or SiH₃ on the centre, in which what changes is the number of SiH₃ groups on the centre", "Si–H, with OH or SiH₃ on the centre, in which what changes is the number of SiH₃ groups on the centre", "Si–H, with F or SiH₃ on the centre, in which what changes is the number of SiH₃ groups on the centre", "Si–H, with SiH₃ or GeH₃ on the centre, in which what changes is the number of GeH₃ groups on the centre", "M–H with three M′H₃ groups, in which what changes is the elements M and M′", "Si–H, with SiH₃ or OSiH₃ on the centre, in which what changes is the number of OSiH₃ groups on the centre", "Si(SiH₃)₃–H with each etchant"], "structures_ang": {"the separate cluster": ["Si -0.854 -2.035 -0.219", "Si -0.554 0.232 0.304", "Si -0.176 1.452 -1.663", "Si 1.281 0.477 1.745", "H 0.366 -2.557 -0.890", "H -1.093 -2.835 1.012", "H -2.010 -2.222 -1.136", "H -1.780 0.748 0.977", "H 1.048 0.942 -2.337", "H 0.017 2.896 -1.365", "H -1.322 1.314 -2.602", "H 1.491 1.907 2.096", "H 1.077 -0.292 3.001", "H 2.510 -0.028 1.078"], "the reactants' complex": ["Si 0.887 -1.354 2.109", "Si 1.086 -0.852 -0.174", "Si 3.314 -1.144 -0.851", "Si -0.301 -2.283 -1.412", "H 0.684 0.558 -0.420", "O -2.087 1.394 -1.747", "O -2.622 0.346 0.740", "O -0.785 2.043 1.870", "O -0.416 3.242 -0.576", "H 1.659 -0.392 2.939", "H 1.422 -2.719 2.357", "H -0.534 -1.325 2.544", "H 3.473 -0.846 -2.299", "H 3.729 -2.552 -0.615", "H 4.226 -0.252 -0.086", "H 0.199 -3.680 -1.312", "H -0.324 -1.892 -2.847", "H -1.694 -2.246 -0.893", "H -1.582 0.870 -2.387", "H -1.455 2.082 -1.419", "H -2.450 0.594 -0.202", "H -2.416 -0.599 0.799", "H -1.461 1.389 1.561", "H -1.235 2.574 2.543", "H -0.520 2.910 0.351", "H -0.797 4.133 -0.572"], "saddle 1": ["Si 0.643 -0.067 3.263", "Si -0.038 0.341 0.876", "Si -2.284 0.315 1.544", "Si 1.064 2.409 0.950", "H 0.694 -0.917 0.531", "O 0.779 -2.149 -3.286", "O -0.431 0.430 -1.002", "O 1.562 0.037 -2.580", "O -1.395 -1.859 -1.980", "H 0.197 -1.410 3.780", "H 0.200 0.879 4.346", "H 2.136 -0.121 3.450", "H -3.284 0.654 0.487", "H -2.495 1.275 2.665", "H -2.661 -1.033 2.061", "H 0.880 3.289 -0.243", "H 0.614 3.190 2.138", "H 2.535 2.212 1.103", "H -0.135 -2.152 -2.806", "H 1.217 -1.137 -3.001", "H -0.961 1.198 -1.267", "H 0.608 -2.165 -4.244", "H 2.373 -0.024 -2.049", "H 0.804 0.274 -1.929", "H -1.119 -0.989 -1.563", "H -1.502 -2.480 -1.243"], "intermediate 1": ["Si -1.933 1.772 1.692", "Si 0.197 1.102 0.979", "Si 0.902 1.636 -1.190", "Si 1.771 0.352 2.544", "H 0.677 2.583 1.361", "O -1.922 -0.873 -1.645", "O -0.364 -0.676 0.448", "O -0.208 -2.243 -2.824", "O 1.351 -2.128 -0.888", "H -3.011 0.737 1.673", "H -1.875 2.297 3.089", "H -2.421 2.901 0.846", "H 0.170 2.849 -1.661", "H 0.757 0.613 -2.266", "H 2.347 2.012 -1.158", "H 1.839 -1.120 2.787", "H 3.142 0.772 2.127", "H 1.530 0.989 3.873", "H -2.730 -1.364 -1.427", "H -1.406 -0.773 -0.778", "H -0.729 -1.191 1.185", "H 0.526 -2.252 -2.049", "H -1.001 -1.668 -2.407", "H 0.158 -1.748 -3.578", "H 0.739 -1.595 -0.280", "H 1.493 -2.982 -0.451"], "saddle 2": ["Si 2.751 -0.103 1.129", "Si 0.636 -0.805 0.174", "Si 1.170 -3.032 -0.346", "Si 0.739 0.465 -1.804", "H -0.977 -1.292 -0.294", "O -0.147 -0.286 1.623", "O -2.559 2.256 -0.131", "O -2.905 -0.163 -0.699", "O -0.548 2.430 1.639", "H 2.838 1.354 1.473", "H 3.133 -0.816 2.390", "H 3.888 -0.346 0.185", "H 0.685 -3.943 0.733", "H 0.498 -3.464 -1.606", "H 2.631 -3.297 -0.501", "H -0.066 -0.132 -2.911", "H 0.208 1.843 -1.587", "H 2.137 0.627 -2.299", "H -0.312 1.472 1.706", "H -1.084 -0.548 1.650", "H -2.758 0.857 -0.456", "H -3.346 2.628 0.296", "H -1.977 -0.709 -0.496", "H -3.063 -0.221 -1.659", "H -1.813 2.369 0.526", "H 0.239 2.856 1.264"], "the products' complex": ["Si 1.200 -0.885 1.303", "Si 0.956 0.794 -0.333", "Si 1.827 0.042 -2.379", "Si 2.101 2.727 0.373", "H -0.449 -3.711 -1.919", "O -0.670 1.121 -0.586", "O -2.202 -1.164 -1.069", "O -2.060 1.513 1.657", "O -2.811 -1.112 1.615", "H 0.504 -2.135 0.897", "H 2.644 -1.189 1.496", "H 0.638 -0.438 2.605", "H 3.267 -0.287 -2.202", "H 1.113 -1.175 -2.845", "H 1.706 1.091 -3.427", "H 1.540 3.231 1.656", "H 1.992 3.812 -0.639", "H 3.541 2.415 0.579", "H -1.192 1.349 0.237", "H -3.760 -1.272 1.734", "H -1.588 -1.878 -1.300", "H -0.160 -3.514 -1.242", "H -1.472 1.670 2.412", "H -2.372 0.577 1.759", "H -1.645 -0.353 -1.028", "H -2.647 -1.231 0.647"], "saddle 3": ["Si -1.865 1.122 -0.522", "Si -0.639 -0.650 0.446", "Si -2.036 -2.511 0.717", "Si 1.610 -1.325 0.759", "H -0.526 -1.156 -1.160", "O 1.000 0.124 -2.515", "O 0.942 2.293 1.294", "O 1.930 1.949 -1.182", "O -0.537 0.094 2.110", "H -2.485 2.083 0.440", "H -2.978 0.542 -1.332", "H -1.060 1.947 -1.468", "H -1.300 -3.781 0.443", "H -3.190 -2.475 -0.228", "H -2.612 -2.649 2.088", "H 2.559 -0.232 1.120", "H 1.684 -2.308 1.881", "H 2.181 -2.007 -0.438", "H 1.717 -0.467 -2.810", "H 0.345 -0.453 -1.965", "H 0.384 3.083 1.355", "H 1.533 2.052 -0.267", "H 1.440 0.953 -1.890", "H 2.883 1.813 -1.047", "H -1.381 0.401 2.480", "H 0.404 1.559 1.691"]}, "run_times": ["search by a learned potential (OrbMol-v2) plus a model of solvation (26 atoms): 584 s on 32 vCPUs (AMD EPYC).", "convergence of saddles, with the descents to their ends, by B3LYP-D4 in C-PCM water, in PySCF, 3 runs (26 atoms): 583 to 2,231 s each on 8 vCPUs (AMD EPYC).", "relaxation of the lowest candidates by B3LYP-D4 in C-PCM water, in PySCF, 4 runs (26 atoms): 130 to 837 s each on 8 vCPUs (AMD EPYC).", "vibrations by B3LYP-D4 in C-PCM water, in PySCF, 8 runs (14 to 26 atoms): 98 to 773 s each on 16 vCPUs (AMD EPYC).", "search by a learned potential (OrbMol-v2) plus a model of solvation, 3 runs (12 to 15 atoms): 21 to 287 s each on 16 vCPUs (AMD EPYC).", "relaxation of the lowest candidates by B3LYP-D4 in C-PCM water, in PySCF, 5 runs (2 to 15 atoms): 12 to 133 s each on 4 vCPUs (AMD EPYC).", "vibrations by B3LYP-D4 in C-PCM water, in PySCF, 3 runs (2 to 12 atoms): 4 to 235 s each on 4 vCPUs (AMD EPYC, Intel Xeon).", "search by a learned potential (OrbMol-v2) plus a model of solvation, 2 runs (2 to 3 atoms): 10 to 13 s each on 4 vCPUs (AMD EPYC).", "def2-TZVPD single points in PySCF, in four functionals in SMD water, and in ωB97M-V also in C-PCM and a vacuum, 11 runs (2 to 26 atoms): 5 to 793 s each on 4 vCPUs (AMD EPYC)."]}